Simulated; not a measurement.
{"subject": "3C-SiC with Be on 3.12% of the C sites (1.5×10²¹ cm⁻³)", "series": ["Dopants on 3.12% of the C sites of 3C-SiC (1.5×10²¹ cm⁻³)", "Be on C in 3C-SiC"], "host": {"name": "3C-SiC", "space_group": "F-43m", "conventional_vectors_ang": {"a": [4.357, 0.0, 0.0], "b": [0.0, 0.0, 4.357], "c": [0.0, -4.357, 0.0]}, "about": "Its lattice was relaxed beforehand in our DFT code, with r²SCAN.", "conduction_edge_at": "X", "valence_edge_at": "Γ"}, "cell": {"about": "One neutral dopant in a periodic cell with the undoped lattice, so the dopants form an ordered array, all of them substitutional, with no pairs, clusters or compensating defects. It doesn't show whether so much can be dissolved, or how much of it would be active in a real sample. In particular, one neutral dopant can't form a negative DX centre by taking another's electron.", "formula": "Si32C31Be", "nearest_dopants_apart_ang": 8.7, "vectors_ang": [[8.713, 0.0, 0.0], [0.0, 8.713, 0.0], [0.0, 0.0, 8.713]]}, "structure": {"method": "r²SCAN in VASP 6.6.1 (our patched build), on a k-mesh of 3×3×3, through Γ, with our own optimiser. PBEsol first relaxed 6 starts with no symmetry in a cell of 64 atoms: the dopant on its site, with its neighbours moved out or in, with a bond broken in either of two ways, and shaken. r²SCAN then relaxed the lowest few there, each with the symmetry that it nearly had, and the best once more with no symmetry and a bond stretched. A form with less symmetry is taken only if it's lower by about 0.03 eV. In r²SCAN, a dopant whose valence differs from the replaced atom's began with a moment, and unless one is given lost it, or was lower without it. A hybrid's own relaxation, which wasn't run, might trap a carrier that this leaves free.", "site": "C site, beside 4 Si", "point_group": "-42m", "keeps_the_site's_symmetry": false, "dopant's_move_ang": 0.0, "bonds_ang": ["Si 2.035", "Si 2.035", "Si 2.035", "Si 2.035"], "moment_bohr_magnetons": 2.0, "the_replaced_atom's_bonds_ang": ["Si 1.887", "Si 1.887", "Si 1.887", "Si 1.887"], "atoms_near_the_dopant_ang": ["Be 0.000 0.000 0.000", "Si -1.148 1.148 1.227", "Si -1.148 -1.148 -1.227", "Si 1.148 1.148 -1.227", "Si 1.148 -1.148 1.227", "C 2.185 2.185 -0.008", "C 2.185 -2.185 0.008", "C -2.185 2.185 0.008", "C -2.185 -2.185 -0.008", "C 2.218 -0.009 -2.228", "C 0.009 2.218 2.228", "C -0.009 2.218 -2.228", "C -0.009 -2.218 2.228", "C 0.009 -2.218 -2.228", "C 2.218 0.009 2.228", "C -2.218 -0.009 2.228", "C -2.218 0.009 -2.228", "Si -1.087 3.265 -1.087", "Si -1.087 -3.265 1.087", "Si 1.087 3.265 1.087", "Si 1.087 -3.265 -1.087", "Si 3.265 1.087 1.087", "Si 3.265 -1.087 -1.087", "Si -3.265 1.087 -1.087", "Si -3.265 -1.087 1.087", "Si -1.097 1.097 -3.283", "Si -1.097 -1.097 3.283", "Si 1.097 1.097 3.283", "Si 1.097 -1.097 -3.283"], "other_forms": [{"energy_over_it_eV": 0.11, "site": "C site, beside 4 Si", "point_group": "-43m", "keeps_the_site's_symmetry": true, "dopant's_move_ang": 0.0, "bonds_ang": ["Si 2.037", "Si 2.037", "Si 2.037", "Si 2.037"], "moment_bohr_magnetons": 2.0}, {"energy_over_it_eV": 0.09, "site": "C site, beside 4 Si", "point_group": "3m", "keeps_the_site's_symmetry": false, "dopant's_move_ang": 0.05, "bonds_ang": ["Si 2.026", "Si 2.026", "Si 2.026", "Si 2.072"], "moment_bohr_magnetons": 2.0}], "notes": ["Another site or form lies close, and the other methods might prefer it."]}, "lattice_strain": {"method": "r²SCAN in VASP 6.6.1 (our patched build): the doped cell's stress, less the undoped cell's and corrected for the plane waves' cutoff and the forces left on its atoms, over the host's stiffness. This is the strain that would free the cell, to first order, averaged over the dopant's orientations. It includes the free carriers' own effect. The bands below are at the undoped lattice, and the gap's further change is the undoped host's under this strain, in r²SCAN.", "known_error": "Against measured lattices, for 17 dopants in Si, Ge, diamond, GaAs, GaSb and two oxides, the median error in the strain over the dopants' density was 0.25 Å³, or 9%, with every sign right, which passed our check. In those oxides, Nb's in SrTiO₃ was 1% too large, and Sn's in In₂O₃ 37% too small. It has no layered host.", "mean_linear_strain_percent": 0.467, "linear_strain_over_the_dopants'_density_ang3": 3.09, "gap's_further_change_eV": 0.009}, "bands": {"method": "Each method is a self-consistent run in VASP 6.6.1 (our patched build) on the structure above, with a Gaussian smearing of 0.08 eV and no spin–orbit coupling. Our own script unfolds its orbitals by projecting them on the host's Bloch states. A doped cell's band edge is where most of the weight of the host's edge state has gone, so the dopant's own states may lie in the gap beyond it. Where the dopant splits degenerate states, an edge or valley is the mean of those that fold onto one k-point of the cell. Changes are from the same cell with no dopant, and an edge's own shift is against the mean potential at the cores of the host's atoms beyond the dopant's neighbours. A share on an atom is that of the weight within all the atoms' spheres. Carriers count as free where over half of their orbital (or 35%, if that gives a whole number of them) lies on the host's few states nearest the edge, or nearly all on its nearest dozen, and the edge itself holds some. Two filled orbitals that share one such state evenly count as one. The plane waves reach 430 eV, with the PAW files Be_GW, C_GW and Si_GW. Levels are from the doped cell's valence edge, and their ranges are over the k-points that were run. The dopant's own are the states with over a quarter of their weight on it, within the energies that were looked at. For these levels, an edge that isn't well defined is taken as the undoped cell's, aligned by the potential at the cores, or, in a cell with no free carriers or partly filled band, as its lowest empty level, if that is higher.", "known_error": "Which of a dopant's carriers are bound, and its own levels, weren't checked against measurements, and one dopant in a cell can't be a mixture of charge states. Mo on 6.25% of In₂O₃'s In sites has no free electrons here in HSE06, though measured Mo-doped films have 2 to 5×10²⁰ cm⁻³. In our tests on F in ZnO and Al in Si, a cutoff of 620 eV with finer grids moved the meta-GGAs' change of gap, Fermi level and mass by at most 1%. For Al in 54 atoms of Si, a finer k-mesh moved HSE06's by 3%, 1% and under 1%. The array's shape matters. For 147 dopants in two shapes of cell, scaled to one concentration, r²SCAN's change of gap differed by a median of 0.012 eV (28% of it), and for one in ten by over 0.04 eV, or more than its own size.", "HSE06, a screened hybrid": {"k_mesh": "2×2×2, shifted off Γ", "spin": "It was started with a moment, and the array's moments are all parallel. An edge's level is the two spins' mean.", "outcome": "It gives no free carriers.", "moment_bohr_magnetons": {"cell": 2.0, "in_the_dopant's_sphere": 0.42, "in_its_neighbours'": 0.42}, "undoped_gap_eV": 2.223, "conduction_edge": {"shift_eV": 0.101, "weight_kept_percent": 96, "on_the_dopant_percent": 1.8, "split_in_the_minority_spin_between": [{"shift_eV": 0.076, "weight_percent": 33}, {"shift_eV": 0.148, "weight_percent": 63}], "minority_spin_over_majority_eV": 0.045}, "valence_edge": {"note": "It isn't well defined, since the dopant spreads its weight over levels that lie well apart.", "split_in_the_majority_spin_between": [{"shift_eV": -0.329, "weight_percent": 61}, {"shift_eV": 0.778, "weight_percent": 37}]}, "gap_between_the_cell's_filled_and_empty_bands_at_the_k_points_run_eV": 0.55, "impurity_bands_in_the_gap": [{"spin": "majority", "range_at_its_few_k_points_eV": [0.1, 0.75], "on_the_dopant_percent": 27, "on_its_neighbours_percent": 29, "can_hold_electrons": 1}, {"spin": "majority", "range_at_its_few_k_points_eV": [0.46, 0.79], "on_the_dopant_percent": 23, "on_its_neighbours_percent": 25, "can_hold_electrons": 2}, {"spin": "minority", "range_at_its_few_k_points_eV": [0.88, 1.2], "on_the_dopant_percent": 26, "on_its_neighbours_percent": 29, "can_hold_electrons": 1}, {"spin": "minority", "range_at_its_few_k_points_eV": [1.75, 2.3], "on_the_dopant_percent": 26, "on_its_neighbours_percent": 33, "can_hold_electrons": 1}, {"spin": "minority", "range_at_its_few_k_points_eV": [2.03, 2.33], "on_the_dopant_percent": 26, "on_its_neighbours_percent": 33, "can_hold_electrons": 1}], "energies_looked_at_eV": [-1.3, 5.8], "notes": ["Its k-mesh is too coarse to give a wide band's mean level or filling, and may part one such band into several entries."]}, "r²SCAN, a meta-GGA": {"k_mesh": "6×6×6, shifted off Γ", "spin": "It was started with a moment, and the array's moments are all parallel. An edge's level is the two spins' mean.", "outcome": "It gives no free carriers.", "moment_bohr_magnetons": {"cell": 2.0, "in_the_dopant's_sphere": 0.42, "in_its_neighbours'": 0.39}, "undoped_gap_eV": 1.72, "conduction_edge": {"shift_eV": 0.104, "weight_kept_percent": 96, "on_the_dopant_percent": 1.8, "split_in_the_minority_spin_between": [{"shift_eV": 0.08, "weight_percent": 33}, {"shift_eV": 0.153, "weight_percent": 63}], "minority_spin_over_majority_eV": 0.048}, "valence_edge": {"note": "It isn't well defined, since the dopant spreads its weight over levels that lie well apart.", "split_in_the_majority_spin_between": [{"shift_eV": -0.314, "weight_percent": 61}, {"shift_eV": 0.743, "weight_percent": 25}, {"shift_eV": 0.787, "weight_percent": 12}]}, "gap_between_the_cell's_filled_and_empty_bands_at_the_k_points_run_eV": 0.19, "impurity_bands_in_the_gap": [{"spin": "majority", "mean_eV": 0.5, "range_eV": [0.07, 0.79], "filled_percent": 100, "on_the_dopant_percent": 24, "on_its_neighbours_percent": 26, "can_hold_electrons": 3}, {"spin": "minority", "mean_eV": 0.79, "range_eV": [0.52, 1.06], "filled_percent": 100, "on_the_dopant_percent": 25, "on_its_neighbours_percent": 28, "can_hold_electrons": 1}, {"spin": "minority", "mean_eV": 1.55, "range_eV": [1.25, 1.81], "filled_percent": 0, "on_the_dopant_percent": 25, "on_its_neighbours_percent": 33, "can_hold_electrons": 2}], "energies_looked_at_eV": [-1.3, 5.3]}, "TASK, a meta-GGA made for band gaps": {"k_mesh": "6×6×6, shifted off Γ", "spin": "It was started with a moment, and the array's moments are all parallel. An edge's level is the two spins' mean.", "outcome": "It gives no free carriers.", "moment_bohr_magnetons": {"cell": 2.0, "in_the_dopant's_sphere": 0.44, "in_its_neighbours'": 0.41}, "undoped_gap_eV": 1.99, "conduction_edge": {"shift_eV": 0.102, "weight_kept_percent": 96, "on_the_dopant_percent": 1.8, "split_in_the_minority_spin_between": [{"shift_eV": 0.08, "weight_percent": 33}, {"shift_eV": 0.158, "weight_percent": 63}], "minority_spin_over_majority_eV": 0.06}, "valence_edge": {"note": "It isn't well defined, since the dopant spreads its weight over levels that lie well apart.", "split_in_the_majority_spin_between": [{"shift_eV": -0.336, "weight_percent": 61}, {"shift_eV": 0.755, "weight_percent": 13}, {"shift_eV": 0.834, "weight_percent": 24}]}, "gap_between_the_cell's_filled_and_empty_bands_at_the_k_points_run_eV": 0.169, "impurity_bands_in_the_gap": [{"spin": "majority", "mean_eV": 0.34, "range_eV": [0.14, 0.75], "filled_percent": 100, "on_the_dopant_percent": 25, "on_its_neighbours_percent": 28, "can_hold_electrons": 1}, {"spin": "majority", "mean_eV": 0.64, "range_eV": [0.49, 0.83], "filled_percent": 100, "on_the_dopant_percent": 23, "on_its_neighbours_percent": 24, "can_hold_electrons": 2}, {"spin": "minority", "mean_eV": 0.98, "range_eV": [0.72, 1.26], "filled_percent": 100, "on_the_dopant_percent": 25, "on_its_neighbours_percent": 29, "can_hold_electrons": 1}, {"spin": "minority", "mean_eV": 1.74, "range_eV": [1.43, 2.01], "filled_percent": 0, "on_the_dopant_percent": 24, "on_its_neighbours_percent": 34, "can_hold_electrons": 2}], "energies_looked_at_eV": [-1.3, 5.6]}, "LAK, a meta-GGA made for gaps and bonding": {"k_mesh": "6×6×6, shifted off Γ", "spin": "It was started with a moment, and the array's moments are all parallel. An edge's level is the two spins' mean.", "outcome": "It gives no free carriers.", "moment_bohr_magnetons": {"cell": 2.0, "in_the_dopant's_sphere": 0.43, "in_its_neighbours'": 0.4}, "undoped_gap_eV": 2.134, "conduction_edge": {"shift_eV": 0.086, "weight_kept_percent": 96, "on_the_dopant_percent": 1.7, "split_in_the_minority_spin_between": [{"shift_eV": 0.064, "weight_percent": 33}, {"shift_eV": 0.135, "weight_percent": 64}], "minority_spin_over_majority_eV": 0.05}, "valence_edge": {"note": "It isn't well defined, since the dopant spreads its weight over levels that lie well apart.", "split_in_the_majority_spin_between": [{"shift_eV": -0.317, "weight_percent": 61}, {"shift_eV": 0.783, "weight_percent": 36}]}, "gap_between_the_cell's_filled_and_empty_bands_at_the_k_points_run_eV": 0.289, "impurity_bands_in_the_gap": [{"spin": "majority", "mean_eV": 0.53, "range_eV": [0.14, 0.79], "filled_percent": 100, "on_the_dopant_percent": 24, "on_its_neighbours_percent": 26, "can_hold_electrons": 3}, {"spin": "minority", "mean_eV": 0.85, "range_eV": [0.58, 1.1], "filled_percent": 100, "on_the_dopant_percent": 25, "on_its_neighbours_percent": 28, "can_hold_electrons": 1}, {"spin": "minority", "mean_eV": 1.68, "range_eV": [1.39, 1.93], "filled_percent": 0, "on_the_dopant_percent": 26, "on_its_neighbours_percent": 34, "can_hold_electrons": 2}], "dopant's_own_levels": [{"shell": "p", "lies": "in the gap", "spin": "majority", "mean_eV": 0.42, "range_eV": [0.22, 0.7], "filled_percent": 100, "on_the_dopant_percent": 26}, {"shell": "p", "lies": "in the gap", "spin": "minority", "mean_eV": 1.68, "range_eV": [1.46, 1.9], "filled_percent": 0, "on_the_dopant_percent": 26}], "energies_looked_at_eV": [-1.3, 5.7]}}, "run_times": ["PBEsol relaxation of a doped cell in VASP, 6 runs (64 atoms): 91 to 179 s each on 8 vCPUs (AMD EPYC, Intel Xeon).", "r²SCAN relaxation of a doped cell in VASP, 3 runs (64 atoms): 193 to 912 s each on 16 vCPUs (AMD EPYC, Intel Xeon).", "r²SCAN relaxation of a doped cell in VASP, 2 runs (64 atoms): 163 to 1,976 s each on 32 vCPUs (AMD EPYC, Intel Xeon).", "r²SCAN stress of the doped cell in VASP (64 atoms): 1,160 s on 32 vCPUs (AMD EPYC).", "r²SCAN stress of the undoped cell in VASP (64 atoms): 583 s on 8 vCPUs (AMD EPYC).", "r²SCAN bands of the doped cell in VASP (64 atoms): 487 s on 32 vCPUs (AMD EPYC).", "r²SCAN bands of the undoped cell in VASP (64 atoms): 522 s on 16 vCPUs (AMD EPYC).", "TASK bands of the doped cell in VASP (64 atoms): 396 s on 32 vCPUs (AMD EPYC).", "TASK bands of the undoped cell in VASP (64 atoms): 516 s on 16 vCPUs (AMD EPYC).", "LAK bands of the doped cell in VASP (64 atoms): 390 s on 32 vCPUs (AMD EPYC).", "LAK bands of the undoped cell in VASP (64 atoms): 555 s on 16 vCPUs (AMD EPYC).", "HSE06 bands of the doped cell in VASP (64 atoms): 1,810 s on 32 vCPUs (AMD EPYC).", "HSE06 bands of the undoped cell in VASP (64 atoms): 884 s on 32 vCPUs (AMD EPYC)."]}